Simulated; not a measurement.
{"formula": "Sr2Co2O5", "space_group": "Ima2", "property": "relaxed structure and ground state", "method": {"name": "revPBE+D3", "program": "dft", "in_general": "The crystal is relaxed with density functional theory in a plane-wave PAW code, using revPBE+D3, with spin. That is revPBE, a GGA functional, with the D3(BJ) correction for dispersion forces. DFT starts from a learned potential's guess (PET-MAD or PET-OMat) where that lies near the starting structure, and from the starting structure too where the guess goes far. A few collinear magnetic orders are tried wherever a moment survives, and the relaxation keeps the starting symmetry unless such an order lowers it. All this is at 0 K, for perfectly ordered crystals, without zero-point energy, spin–orbit coupling or a Hubbard U.", "caveats": ["The ground state's runs didn't search the filling of the open d or f shell, so a state of lower energy, perhaps with a gap, may have been missed."]}, "structure": {"cell": {"a": 16.261, "b": 5.413, "c": 5.339}, "sites": [["Sr", "8c", 0.1108, 0.0085, 0], ["Co", "4a", 0, 0, 0.497], ["Co", "4b", 0.25, 0.5643, 0.038], ["O", "4b", 0.25, 0.6069, 0.3978], ["O", "8c", 0.0036, 0.7486, 0.2488], ["O", "8c", 0.143, 0.0253, 0.4881]], "relaxed_in": "revPBE+D3", "starting_structure": "a measured one from the Crystallography Open Database", "before_relaxation": {"space_group": "Ima2", "cell": {"a": 15.778, "b": 5.574, "c": 5.47}, "sites": [["Sr", "8c", 0.1116, 0.0102, 0], ["Co", "4a", 0, 0, 0.496], ["Co", "4b", 0.25, 0.563, 0.02], ["O", "4b", 0.25, 0.6284, 0.372], ["O", "8c", 0.0055, 0.7456, 0.249], ["O", "8c", 0.1425, 0.0376, 0.504]]}}, "values": {"volume_Å3_per_atom": 13.06, "density_g_per_cm3": 5.27, "formation_energy_eV_per_atom": -1.788, "band_gap_eV": 0.0, "magnetic_order": "ferrimagnetic", "net_spin_moment_μB_per_formula_unit": 1.11, "largest_atomic_spin_moment_μB": 2.46}, "measured": ["Measured at an unlisted temperature: a = 15.778 Å, b = 5.574 Å and c = 5.470 Å (Solid State Sciences 10, 1924, 2008; COD 1528661). The relaxed volume is 2.3% smaller. In the measured cell, the relaxed fractional coordinates put every atom within 0.18 Å of its measured place."], "notes_on_the_results": {"notes": ["Relaxed Sr₂Co₂O₅: space group Ima2, 18 atoms in the primitive cell, 13.06 Å³ per atom, 5.27 g/cm³", "Neighbours: Sr has 9 O at 2.41 to 2.94 Å. Co1 has 6 O (4 at 1.90 and 2 at 2.33 Å) [CoO₆ octahedron, uneven bonds]. Co2 has 4 O (2 at 1.83 and 2 at 1.93 Å) [CoO₄, with angles of 100, 101, 106 and 145°]. O1 has 2 Co at 1.93 Å (120° apart) and 2 Sr at 2.41 Å. O2 has 2 Co at 1.90 Å (176° apart) and 4 Sr (2 at 2.60 and 2 at 2.64 Å). O3 has 2 Co at 1.83 and 2.33 Å (159° apart) and 4 Sr at 2.58 to 2.94 Å. The shortest Sr–Co distance is 3.21 Å, Co–Co 3.34 Å and Sr–Sr 3.60 Å.", "Formation energy: −1.788 eV per atom, from fcc Sr (space group Fm-3m), ferromagnetic hcp Co (space group P6_3/mmc) and O₂ molecules.", "Magnetism: ferrimagnetic, with a net moment of 1.11 μB per formula unit (μ₀M = 0.111 T). Spins are parallel out to 3.80 Å, and opposed in all of the Co1–Co2 pairs at 4.09 Å and in none of the Co2–Co2 pairs at 4.33 Å. The pairs that O bridges at over 140° are Co–O–Co at 3.80 Å (176°), all parallel; and Co–O–Co at 4.09 Å (159°), all opposed. The moments within atomic spheres, whose radii are about 0.4 of each atom's shortest bond and so grow with it, are Co1 −2.02, Co2 2.46, O1 0.34, O2 −0.15, O3 0.20 μB.", "This is the lowest state found from 11 collinear starts. On the structure relaxed from parallel spins, rougher runs with fewer k-points give the states these energies in meV per Co, by the share of pairs that are opposed: this order (none of Co2–Co2 at 3.37 Å, none of Co1–Co1 at 3.81 Å and all of Co1–Co2 at 4.07 Å), −103; all of Co2–Co2 at 3.37 Å, none of Co1–Co1 at 3.81 Å and half of Co1–Co2 at 4.07 Å, −75; none of Co2–Co2 at 3.37 Å, none of Co1–Co1 at 3.81 Å and half of Co1–Co2 at 4.07 Å, −57; parallel, 0; all of Co2–Co2 at 3.37 Å, all of Co1–Co1 at 3.81 Å and all of Co1–Co2 at 4.07 Å, +10.5. With each relaxed and with the full k-points, this state lies 106 meV per Co below parallel spins. The list leaves out further states, from −40 up.", "Band gap (revPBE+D3): none, so it is a metal. The density of states at the Fermi level, averaged over about 0.1 eV, is 0.35 per eV per atom. Its spin polarisation is 65%, in favour of the majority spin."]}, "run_times": {"this_calculation": ["revPBE+D3 single point, 8 runs: from 15 s (18 atoms, 72 k-points, light settings) to 2.1 min (36 atoms, 36 k-points, spin-polarised, light settings) on 4 vCPUs (Intel Xeon), summing to 8.0 min.", "revPBE+D3 single point, 6 runs (spin-polarised): from 16 s (36 atoms, 36 k-points, light settings) to 39 s (18 atoms, 392 k-points) on 16 vCPUs, summing to 2.9 min.", "revPBE+D3 relaxation, 3 runs (18 atoms, 147 k-points, spin-polarised, 6 steps): 31 to 32 s each on 16 vCPUs, summing to 94 s.", "revPBE+D3 single point with band energies (18 atoms, 392 k-points, bands at 169 k-points, spin-polarised): 80 s on 16 vCPUs (AMD EPYC).", "s-dftd3, D3 dispersion energies at several volumes (18 atoms): 1 s on 4 vCPUs (AMD EPYC).", "Together these used 2.1 vCPU-hours."]}}